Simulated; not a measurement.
{"formula": "TlMgAsO4·6H2O", "space_group": "Pmn2_1", "property": "piezoelectric response", "method": {"name": "r²SCAN+rVV10, from the Berry phases and stresses of strained cells, the Born charges and the vibrations at Γ, at 0 K, with the response to a field in r²SCAN", "program": "dft", "known_error": "In our tests of r²SCAN on three crystals like wurtzite, d₃₃ was 2 to 20% from the measured one, and a soft crystal's coefficients, or those whose electrons' and atoms' parts largely cancel, can be much further off."}, "notes": ["The values leave out spin–orbit coupling.", "The remaining notes are on the crystal's structure and ground state.", "The gap in r²SCAN+rVV10 is typically 20 to 30% too narrow, by our tests.", "With spin–orbit coupling a gap in r²SCAN+rVV10 is usually too narrow, so it needn't be nearer the real one than the gap without."], "caution": "Some of these results are doubtful; see the notes after them.", "structure": {"cell": {"a": 6.921, "b": 6.157, "c": 11.236}, "sites": [["Tl", "2a", 0, 0.1324, -0.0014], ["Mg", "2a", 0, 0.1169, 0.6564], ["H", "2a", 0, 0.6674, 0.6252], ["H", "2a", 0, 0.7771, 0.4967], ["H", "4b", 0.1148, 0.4952, 0.7736], ["H", "4b", 0.1774, 0.6901, 0.0835], ["H", "4b", 0.1799, 0.8934, 0.3052], ["H", "4b", 0.204, 0.2812, 0.465], ["H", "4b", 0.2417, 0.8669, 0.7891], ["As", "2a", 0, 0.5115, 0.2854], ["O", "2a", 0, 0.4312, 0.7324], ["O", "2a", 0, 0.5431, 0.1366], ["O", "2a", 0, 0.7589, 0.3524], ["O", "2a", 0, 0.8068, 0.5839], ["O", "4b", 0.2013, 0.3791, 0.33], ["O", "4b", 0.2042, 0.0216, 0.7792], ["O", "4b", 0.2234, 0.2149, 0.5449]], "relaxed_in": "r²SCAN+rVV10", "starting_structure": "a calculated one from the Materials Project"}, "values": {"largest_longitudinal_e_C_per_m2": null, "largest_longitudinal_d_pC_per_N": null, "largest_shear_d_pC_per_N": null, "size_of_hydrostatic_d_pC_per_N": null, "largest_longitudinal_g_mV_m_per_N": null, "largest_thickness_coupling_k2_percent": null, "largest_shear_thickness_coupling_k2_percent": null, "largest_clamped_film_e31f_C_per_m2": null, "largest_harvesting_figure_GPa": null, "e_C_per_m2": null, "d_pC_per_N": null}, "ground_state": {"method": "r²SCAN+rVV10", "program": "dft", "energy_above_hull_meV_per_atom": 0, "magnetic_order": "none"}, "notes_on_the_results": {"notes": ["No reliable coefficients were found. The lowest vibration at Γ has a frequency of 17i cm⁻¹, which is within its error of zero, so the calculation can't tell whether the crystal would distort. That vibration's kinetic energy is 54% O, 25% Tl and 13% As."]}, "run_times": {"this_property": ["r²SCAN+rVV10 finite-difference Γ-point phonons with their ground state (50 atoms, 24 k-points): 17 min on 16 vCPUs (Intel Xeon).", "r²SCAN DFPT permittivity and Born charges with their ground state (50 atoms, 24 k-points, further k-points of its own for the field's response): 22 s on 16 vCPUs (AMD EPYC).", "Together these used 4.7 vCPU-hours."]}}